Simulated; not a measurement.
{"formula": "Na4CrRh3S8", "space_group": "R-3m", "property": "effective masses", "method": {"name": "r²SCAN without spin–orbit coupling or phonons, as the bare bands' conductivity masses, averaged over each edge's carriers at 300 K", "program": "The DFT code and BoltzTraP2 26.3.1", "known_error": "We have no test on magnets or on bands as narrow as its holes', whose masses depend strongly on the functional, and whose real carriers often hop as small polarons."}, "notes": ["A carrier's mass is the harmonic mean over directions.", "The distance to the next band is the least at one k-point, among the states within 0.1 eV of the edge.", "The masses are averaged over magnetic domains.", "The moments are held in their order, which a real crystal may have lost at 300 K. Another order, even of nearly the same energy, can halve or double a heavy mass.", "The calculated cell is nearly 8 copies of a smaller one. That folds the bands, so the next band can be the same one, brought from another wavevector.", "The remaining notes are on the crystal's structure and ground state.", "r²SCAN can choose the wrong magnetic order, or give one to a crystal that really has none."], "caution": "Some of these results are doubtful; see the notes after them.", "values": {"electron_mass_mₑ": 0.51, "electron_masses_by_direction_mₑ": {"in the ab plane": 0.41, "along c": 0.97}, "electron_density_of_states_mass_mₑ": 0.89, "effective_density_of_conduction_states_at_300_K_per_cm3": 2.1e+19, "distance_to_the_next_conduction_band_of_its_spin_eV": 0.05, "hole_mass_mₑ": 3.1, "hole_masses_by_direction_mₑ": {"in the ab plane": 3.6, "along c": 2.4}, "hole_density_of_states_mass_mₑ": 6.5, "effective_density_of_valence_states_at_300_K_per_cm3": 4.2e+20, "distance_to_the_next_valence_band_of_its_spin_eV": 0.02}, "structure": {"cell": {"a": 7.182, "c": 19.017}, "sites": [["Na", "3a", 0, 0, 0], ["Na", "9e", 0.5, 0, 0], ["Cr", "3b", 0, 0, 0.5], ["Rh", "9d", 0.5, 0, 0.5], ["S", "6c", 0, 0, 0.2296], ["S", "18h", 0.1655, 0.8345, 0.1013]], "relaxed_in": "r²SCAN", "starting_structure": "a calculated one from the Alexandria database"}, "ground_state": {"method": "r²SCAN", "program": "dft", "energy_above_hull_meV_per_atom": 15, "magnetic_order": "antiferromagnetic"}, "notes_on_the_results": {"notes": ["The gap of these bands, 1.21 eV, is well under HSE06's, 2.18, but HSE06 can overstate the gaps of such compounds, so either may be the nearer.", "The remaining notes are on the crystal's structure and ground state.", "A non-collinear magnetic order, of which none was calculated, is likely to be lower.", "Without a U, the gap in r²SCAN of a compound with moments on an open d shell can be several times too narrow."]}, "run_times": {"this_property": ["r²SCAN single point with band energies, 9 runs (32 atoms, 100 k-points, spin-polarised): from 29 s (bands at 32 k-points) to 4.0 min (bands at 160 k-points) on 16 vCPUs, summing to 20 min.", "BoltzTraP2, band interpolation and Boltzmann transport (32 atoms, 30 bands, 571 irreducible k-points): 23 s on 4 vCPUs (AMD EPYC).", "Together these used 5.3 vCPU-hours."]}}